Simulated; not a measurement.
{"film": "amorphous In–Ga–Zn oxide (In:Ga:Zn = 2:1:2)", "defect": "an oxygen vacancy", "method": "Plane-wave PAW DFT in VASP 6.6.1, with the potentials In_d, Ga_d_GW, Zn, O and H, at 450 eV, in a periodic amorphous cell of about 72 metal atoms, made self-consistent at the one k-point (¼, ¼, ¼). Each run begins with a rough one in PBEsol, which in a charged cell gives a BRMIX warning, as it starts from neutral atoms. Every run is a single point at a structure that r²SCAN relaxed in our DFT code, in a cell that a learned potential had quenched. A defect's structure is a minimum from a search about one site. It needn't be the lowest there, nor its charge the stable one. The cell has one defect for about 100 O, and a uniform background cancels any charge. Its O are matched to the perfect film's by the least movement, which also names any vacant site, and a distance from the defect is from the nearest of that site and its H. The O K edge is the absorption of X-rays by one O's 1s electron, in the dipole approximation, as the mean of three polarisations. The cell is made self-consistent, without spin, with a whole 1s electron or half of one taken from that O and from the cell, in the meta-GGA r²SCAN or LAK. With that density held, the empty levels are found at four special k-points. A line's energy is its level, plus the cost in total energy of the whole hole in the same functional, plus one constant for each method, which puts crystalline ZnO's highest peak at 537.6 eV, the median of seven published spectra, which span 1.1 eV. Lines are Gaussians, 1 eV wide at half height, and there are no vibrations or excitations of a second electron. Everything is for 528 to 548 eV. The edge is where the cross-section first reaches 0.25 Mb, the mean energy is weighted by it, and a peak is a maximum that stands out by 3% of the highest. An initial-state shift is the depth of r²SCAN's 1s level with no hole, less the mean in the perfect cell. For that, the levels of the half of the atoms that lie furthest from the defect are aligned with the perfect cell's. The O is the hydroxyl's, or at a vacancy the one within 4 Å whose level the vacancy changes most, up or down. It's compared with the O at the same site of the perfect film. A film's spectrum would be the mean over all its O. In, Ga and Zn count as bonded to O within 2.65, 2.35 and 2.5 Å, and to H within 2.45, 2.2 and 2.25, and H to O within 1.3. Sites with no such form, which can be most of them, give no value. Two sites that lead to one form count once, and a quantity is over those that have it in all its methods.", "film's_making": "The film is modelled by 7 cubic, periodic and stoichiometric cells of 161 atoms, with no surface and no hydrogen of their own. A learned potential cooled each from a melt, at 10 K/ps from 1,900 to 700 K, at no pressure. 1 more of this film's cells was dropped for beginning to crystallise. r²SCAN relaxed the cells to zero pressure, though a cube keeps a shear stress of about 1 GPa, and aged them: it put a vacancy (neutral, and +2) or a proton at each O, or a hydride beside each metal atom, relaxed, undid that and relaxed again, and kept any form that was over 0.04 eV lower with no O–O or metal–metal bond. A wider search can still find lower ones. A sputtered or ALD film isn't made so, and its structure may differ.", "known_errors": "At three sites in r²SCAN with a whole hole, a 3×3×3 mesh in place of the four k-points changed the cross-section by 1% on average, and moved the edge and peaks by at most 0.1 eV, though a faint peak can come or go. No larger cell was tried, and no second code has repeated a spectrum.", "lab_check": "Six measured peaks of crystalline β-Ga₂O₃, In₂O₃ and Mg(OH)₂ were compared with our nearest ones. On the scale that we had fixed beforehand, from the highest peaks of ZnO and MgO, r²SCAN's with a whole hole were 1.0 eV off on average, or 30% of the peaks' spacing, which misses our bar of 15%. That matched different peaks of MgO, so after seeing the spectra we set the scale here on ZnO alone. On it the miss is 0.5 eV (15%) with a whole hole in either functional, which is no fresh test. Half a hole does as well on the oxides, but gives no separate first peak in the hydroxide. The heights weren't checked, and we found no measured spectrum of a film like these or of a defect.", "summary_of": "O K edges", "density_g/cm³": 6.03, "cells": 7, "the change from the perfect film in the edge of the most changed O within 4 Å at charge +2, in eV": {"values": 31, "how_many_of_those_are_of_a_form_that": {"leaves a lasting rearrangement of the film": 12, "lies over another that a wider search found at its site": 7}, "mean": {"r²SCAN, whole hole": -0.14, "r²SCAN, half a hole": -0.19, "LAK, whole hole": -0.2}, "standard_deviation": {"r²SCAN, whole hole": 0.46, "r²SCAN, half a hole": 0.57, "LAK, whole hole": 0.49}, "least": {"r²SCAN, whole hole": -1.22, "r²SCAN, half a hole": -1.78, "LAK, whole hole": -1.38}, "most": {"r²SCAN, whole hole": 1.02, "r²SCAN, half a hole": 1.08, "LAK, whole hole": 0.97}, "mean_by_the_atom's_neighbours,_or_for_a_hydroxyl's_H_by_its_O's": {"In2Ga (3 values)": {"r²SCAN, whole hole": -0.11, "r²SCAN, half a hole": -0.14, "LAK, whole hole": -0.21}, "In2GaZn (5 values)": {"r²SCAN, whole hole": -0.27, "r²SCAN, half a hole": -0.51, "LAK, whole hole": -0.34}, "In2Zn2 (3 values)": {"r²SCAN, whole hole": -0.35, "r²SCAN, half a hole": -0.4, "LAK, whole hole": -0.39}, "In3Zn (3 values)": {"r²SCAN, whole hole": 0.13, "r²SCAN, half a hole": 0.09, "LAK, whole hole": 0.1}, "InGaZn (4 values)": {"r²SCAN, whole hole": -0.05, "r²SCAN, half a hole": -0.22, "LAK, whole hole": -0.06}}}, "the change from the perfect film in the edge of the most changed O within 4 Å at charge 0, in eV": {"values": 27, "how_many_of_those_are_of_a_form_that": {"is shallow in r²SCAN, and may ionise in a larger cell": 5, "leaves a lasting rearrangement of the film": 1}, "mean": {"r²SCAN, whole hole": -0.25, "r²SCAN, half a hole": -0.32, "LAK, whole hole": -0.26}, "standard_deviation": {"r²SCAN, whole hole": 0.34, "r²SCAN, half a hole": 0.41, "LAK, whole hole": 0.36}, "most": {"r²SCAN, whole hole": 0.33, "r²SCAN, half a hole": 0.42, "LAK, whole hole": 0.36}, "mean_by_the_atom's_neighbours,_or_for_a_hydroxyl's_H_by_its_O's": {"Ga2Zn (4 values)": {"r²SCAN, whole hole": -0.28, "r²SCAN, half a hole": -0.35, "LAK, whole hole": -0.27}, "In2GaZn (5 values)": {"r²SCAN, whole hole": -0.28, "r²SCAN, half a hole": -0.34, "LAK, whole hole": -0.32}, "In2Zn2 (4 values)": {"r²SCAN, whole hole": 0.0, "r²SCAN, half a hole": -0.1, "LAK, whole hole": 0.01}, "InGa2 (3 values)": {"r²SCAN, whole hole": -0.21, "r²SCAN, half a hole": -0.26, "LAK, whole hole": -0.23}}}, "the change from the perfect film in the mean energy of the most changed O within 4 Å at charge +2, in eV": {"values": 31, "how_many_of_those_are_of_a_form_that": {"leaves a lasting rearrangement of the film": 12, "lies over another that a wider search found at its site": 7}, "mean": {"r²SCAN, whole hole": -0.05, "r²SCAN, half a hole": -0.09, "LAK, whole hole": -0.07}, "standard_deviation": {"r²SCAN, whole hole": 0.26, "r²SCAN, half a hole": 0.3, "LAK, whole hole": 0.26}, "least": {"r²SCAN, whole hole": -0.65, "r²SCAN, half a hole": -0.76, "LAK, whole hole": -0.67}, "most": {"r²SCAN, whole hole": 0.54, "r²SCAN, half a hole": 0.56}, "mean_by_the_atom's_neighbours,_or_for_a_hydroxyl's_H_by_its_O's": {"In2Ga (3 values)": {"r²SCAN, whole hole": 0.09, "r²SCAN, half a hole": -0.01, "LAK, whole hole": 0.03}, "In2GaZn (5 values)": {"r²SCAN, whole hole": -0.24, "r²SCAN, half a hole": -0.31, "LAK, whole hole": -0.25}, "In2Zn2 (3 values)": {"r²SCAN, whole hole": -0.22, "r²SCAN, half a hole": -0.24, "LAK, whole hole": -0.24}, "In3Zn (3 values)": {"r²SCAN, whole hole": -0.14, "r²SCAN, half a hole": -0.2, "LAK, whole hole": -0.16}, "InGaZn (4 values)": {"r²SCAN, whole hole": 0.14, "r²SCAN, half a hole": 0.16, "LAK, whole hole": 0.12}}}, "the change from the perfect film in the mean energy of the most changed O within 4 Å at charge 0, in eV": {"values": 27, "how_many_of_those_are_of_a_form_that": {"is shallow in r²SCAN, and may ionise in a larger cell": 5, "leaves a lasting rearrangement of the film": 1}, "mean": {"r²SCAN, whole hole": -0.01, "r²SCAN, half a hole": -0.08, "LAK, whole hole": -0.01}, "standard_deviation": {"r²SCAN, whole hole": 0.18, "r²SCAN, half a hole": 0.23, "LAK, whole hole": 0.19}, "least": {"r²SCAN, whole hole": -0.4, "LAK, whole hole": -0.4}, "most": {"r²SCAN, whole hole": 0.42, "r²SCAN, half a hole": 0.46, "LAK, whole hole": 0.44}, "mean_by_the_atom's_neighbours,_or_for_a_hydroxyl's_H_by_its_O's": {"Ga2Zn (4 values)": {"r²SCAN, whole hole": 0.03, "r²SCAN, half a hole": -0.03, "LAK, whole hole": 0.03}, "In2GaZn (5 values)": {"r²SCAN, whole hole": -0.13, "r²SCAN, half a hole": -0.21, "LAK, whole hole": -0.13}, "In2Zn2 (4 values)": {"r²SCAN, whole hole": -0.05, "r²SCAN, half a hole": -0.12, "LAK, whole hole": -0.05}, "InGa2 (3 values)": {"r²SCAN, whole hole": -0.06, "r²SCAN, half a hole": -0.15, "LAK, whole hole": -0.07}}}, "the edge of the most changed O within 4 Å at charge +2, in eV": {"values": 31, "how_many_of_those_are_of_a_form_that": {"leaves a lasting rearrangement of the film": 12, "lies over another that a wider search found at its site": 7}, "mean": {"r²SCAN, whole hole": 531.7, "r²SCAN, half a hole": 531.56, "LAK, whole hole": 531.6}, "standard_deviation": {"r²SCAN, whole hole": 0.49, "r²SCAN, half a hole": 0.55, "LAK, whole hole": 0.51}, "least": {"r²SCAN, whole hole": 530.2, "r²SCAN, half a hole": 530.07, "LAK, whole hole": 529.94}, "most": {"r²SCAN, whole hole": 532.44, "LAK, whole hole": 532.33}, "mean_by_the_atom's_neighbours,_or_for_a_hydroxyl's_H_by_its_O's": {"In2Ga (3 values)": {"r²SCAN, whole hole": 531.5, "r²SCAN, half a hole": 531.36, "LAK, whole hole": 531.38}, "In2GaZn (5 values)": {"r²SCAN, whole hole": 531.96, "r²SCAN, half a hole": 531.78, "LAK, whole hole": 531.89}, "In2Zn2 (3 values)": {"r²SCAN, whole hole": 531.43, "r²SCAN, half a hole": 531.22, "LAK, whole hole": 531.36}, "In3Zn (3 values)": {"r²SCAN, whole hole": 531.72, "r²SCAN, half a hole": 531.5, "LAK, whole hole": 531.63}, "InGaZn (4 values)": {"r²SCAN, whole hole": 531.7, "r²SCAN, half a hole": 531.47, "LAK, whole hole": 531.64}}}, "the edge of the most changed O within 4 Å at charge 0, in eV": {"values": 27, "how_many_of_those_are_of_a_form_that": {"is shallow in r²SCAN, and may ionise in a larger cell": 5, "leaves a lasting rearrangement of the film": 1}, "mean": {"r²SCAN, whole hole": 531.86, "r²SCAN, half a hole": 531.7, "LAK, whole hole": 531.8}, "standard_deviation": {"r²SCAN, whole hole": 0.44, "r²SCAN, half a hole": 0.52, "LAK, whole hole": 0.46}, "most": {"r²SCAN, half a hole": 532.74}, "mean_by_the_atom's_neighbours,_or_for_a_hydroxyl's_H_by_its_O's": {"Ga2Zn (4 values)": {"r²SCAN, whole hole": 532.42, "r²SCAN, half a hole": 532.43, "LAK, whole hole": 532.38}, "In2GaZn (5 values)": {"r²SCAN, whole hole": 531.74, "r²SCAN, half a hole": 531.54, "LAK, whole hole": 531.69}, "In2Zn2 (4 values)": {"r²SCAN, whole hole": 531.58, "r²SCAN, half a hole": 531.34, "LAK, whole hole": 531.5}, "InGa2 (3 values)": {"r²SCAN, whole hole": 532.01, "r²SCAN, half a hole": 531.84, "LAK, whole hole": 531.96}}}, "the mean energy of the most changed O within 4 Å at charge +2, in eV": {"values": 31, "how_many_of_those_are_of_a_form_that": {"leaves a lasting rearrangement of the film": 12, "lies over another that a wider search found at its site": 7}, "mean": {"r²SCAN, whole hole": 538.44, "r²SCAN, half a hole": 538.62, "LAK, whole hole": 538.39}, "standard_deviation": {"r²SCAN, whole hole": 0.23, "r²SCAN, half a hole": 0.27, "LAK, whole hole": 0.23}, "least": {"r²SCAN, whole hole": 538.04, "r²SCAN, half a hole": 538.17, "LAK, whole hole": 537.99}, "most": {"r²SCAN, whole hole": 539.03, "r²SCAN, half a hole": 539.3, "LAK, whole hole": 538.97}, "mean_by_the_atom's_neighbours,_or_for_a_hydroxyl's_H_by_its_O's": {"In2Ga (3 values)": {"r²SCAN, whole hole": 538.55, "r²SCAN, half a hole": 538.66, "LAK, whole hole": 538.5}, "In2GaZn (5 values)": {"r²SCAN, whole hole": 538.33, "r²SCAN, half a hole": 538.56, "LAK, whole hole": 538.3}, "In2Zn2 (3 values)": {"r²SCAN, whole hole": 538.29, "r²SCAN, half a hole": 538.48, "LAK, whole hole": 538.24}, "In3Zn (3 values)": {"r²SCAN, whole hole": 538.42, "r²SCAN, half a hole": 538.52, "LAK, whole hole": 538.38}, "InGaZn (4 values)": {"r²SCAN, whole hole": 538.51, "r²SCAN, half a hole": 538.72, "LAK, whole hole": 538.44}}}, "the mean energy of the most changed O within 4 Å at charge 0, in eV": {"values": 27, "how_many_of_those_are_of_a_form_that": {"is shallow in r²SCAN, and may ionise in a larger cell": 5, "leaves a lasting rearrangement of the film": 1}, "mean": {"r²SCAN, whole hole": 538.56, "r²SCAN, half a hole": 538.74, "LAK, whole hole": 538.53}, "standard_deviation": {"r²SCAN, whole hole": 0.29, "r²SCAN, half a hole": 0.35, "LAK, whole hole": 0.3}, "least": {"r²SCAN, whole hole": 538.13, "LAK, whole hole": 538.08}, "mean_by_the_atom's_neighbours,_or_for_a_hydroxyl's_H_by_its_O's": {"Ga2Zn (4 values)": {"r²SCAN, whole hole": 538.71, "r²SCAN, half a hole": 539.06, "LAK, whole hole": 538.69}, "In2GaZn (5 values)": {"r²SCAN, whole hole": 538.33, "r²SCAN, half a hole": 538.49, "LAK, whole hole": 538.31}, "In2Zn2 (4 values)": {"r²SCAN, whole hole": 538.49, "r²SCAN, half a hole": 538.57, "LAK, whole hole": 538.45}, "InGa2 (3 values)": {"r²SCAN, whole hole": 538.73, "r²SCAN, half a hole": 538.92, "LAK, whole hole": 538.72}}}}